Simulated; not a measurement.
{"material": "amorphous SiO₂/largely crystalline HfO₂ with an oxide layer of 50% Ga and 50% Y", "family": "dipole layers between amorphous silica and largely crystalline hafnia", "design": {"dopant": "Ga", "codopant": "Y", "share": 50}, "added_cations_1e14_per_cm2": {"Ga": 3.63, "Y": 3.63}, "method": "Learned potentials made this structure. NEP89 quenched the two films, and PET-MAD relaxed them, and then, with every mass set to 25 u, melted the middle of the stack at 5000 K, held it at 3200 K for 4.5 ps, cooled it to 1400 K in 9 ps and then to 100 K, and relaxed it. r²SCAN at 500 eV (PAW, Γ point, dipole correction) then relaxed it for up to 12 steps, towards 0.12 eV/Å. Atoms tagged 0 stayed where the potentials put them, and those tagged 2 moved as one body. The undoped stacks' and crystalline oxides' values were calculated beforehand in the DFT code, with the same PAW files. A threshold shift is the vacuum step of a blank, which is the same stack with a layer of HfO₂, less this stack's.", "check_against_measurements": "This method missed its check: for six elements, differences between mean shifts were 0.32 V off, where 0.25 was allowed and predicting no change gives 0.44. That supports a large change's direction, and not its size. The other quantities are unchecked. No measured shift was compared for Ga. Measured with Y alone, in other stacks: −0.14 V for 0.1 nm of its oxide, and −0.22 V for 0.7 nm (Zheng et al., IEEE Transactions on Electron Devices, 2022).", "limits": "There is no silicon channel, gate metal or fixed charge, and the layer was put at the interface by hand. The potentials have no explicit long-range electrostatics. PET-MAD's energies favour large dipoles more than r²SCAN's do, so it probably exaggerates differences between layers. The slab's free faces can set its gap. The melt's height is fixed by an assumed volume for each oxide, which the added thickness mostly repeats.", "note": "This is one small glass. Its step scatters from glass to glass by 0.6 to 1.2 V, depending on the layer, so only the mean of many is a prediction. A state's shares are as the DFT code divides it among the atoms, and another division would give other shares.", "zero_of_the_shifts": "The blank only adds HfO₂ to HfO₂, which should shift nothing, yet its vacuum step lies 0.26 ± 0.05 V from that of the stack with no layer, for an unknown cause. So the zero of these shifts is unsure by about that much, and those from the blank were mostly more negative than the measured ones. This layer's mean shift is negative from the blank and positive from the stack with no layer, so the calculation doesn't show which way it moves a threshold.", "threshold_shift_of_all_cells_V": {"mean": -0.249, "standard_error": 0.071, "cells": 126, "mean_from_the_stack_with_no_layer": 0.009}, "r2SCAN": {"vacuum_step_hafnia_less_silica_eV": -1.003, "slab_gap_eV": 4.066, "highest_filled_state_shares": {"Si": 0.01, "O": 0.94, "Hf": 0.0, "Ga": 0.02, "Y": 0.03}, "lowest_empty_state_shares": {"Si": 0.05, "O": 0.54, "Hf": 0.19, "Ga": 0.14, "Y": 0.09}, "threshold_shift_V": -0.78, "largest_force_left_eV_per_angstrom": 0.492, "dopants": {"Ga": {"effective_coordination_number": 4.24, "oxygen_bond_angstrom": 1.892, "share_of_its_oxygens_on_Si": 0.5, "share_of_its_oxygens_on_Hf": 0.29}, "Y": {"effective_coordination_number": 5.38, "oxygen_bond_angstrom": 2.27, "share_of_its_oxygens_on_Si": 0.5, "share_of_its_oxygens_on_Hf": 0.45}}, "Si_O_Si_bridges": 40, "oxygens_on_one_Si": 16, "O_O_bonds": 0}, "structure_from_the_learned_potentials": {"cell_angstrom": [10.5, 10.5, 29.0], "elements": "Si Si Si O O Si O Si O O O O O Si O Si O Si O O O Si O O Si O O O O O Si Si Si O Si Si O Si O O O O Si O Si O O O O O Si Si O O O Si Si O O O Si O O Si O O O O O O O O O O Hf O Hf Hf Hf O O Hf O O O O O O Hf Hf O Hf Hf O O Hf Hf O O Hf Hf Hf O O O Hf O Hf O Hf Hf O O O O O Hf O O Hf O O O O O O O O O O Hf O O O O O Hf O O Hf O O O Hf Ga Y Y O O Ga Ga O O O O Ga O O O O O Y O Y", "tags": "01111111100001010101110111110010001100111110011111000000000100001001011121112222112112211221212212122121211122121112112211112121121122212122222111111111111111111111", "positions_angstrom": [[6.223, 4.49, 6.677], [5.956, 4.237, 9.732], [8.413, 2.54, 10.671], [1.048, 5.026, 12.241], [9.353, 8.152, 12.526], [0.545, 5.844, 10.937], [0.914, 5.017, 9.557], [9.823, 8.769, 13.931], [9.43, 6.106, 10.921], [4.187, 0.811, 6.026], [7.568, 8.087, 6.128], [6.368, 3.982, 8.205], [7.666, 4.291, 5.929], [3.634, 4.034, 14.718], [9.73, 7.758, 7.609], [5.595, 0.265, 11.746], [4.166, 2.169, 8.22], [6.025, 0.454, 14.75], [9.373, 4.705, 7.863], [9.831, 10.376, 14.036], [5.021, 9.4, 12.302], [3.914, 8.383, 11.733], [4.89, 8.663, 6.481], [0.832, 8.196, 14.295], [8.467, 6.968, 11.897], [6.53, 5.689, 10.014], [7.329, 7.779, 11.071], [6.979, 10.486, 10.973], [3.679, 10.112, 8.32], [10.27, 10.38, 7.337], [7.481, 0.13, 9.423], [9.988, 9.17, 8.35], [6.169, 7.696, 6.937], [6.127, 0.39, 8.502], [6.203, 7.245, 10.062], [2.416, 8.714, 14.338], [9.416, 6.224, 5.58], [9.2, 7.764, 6.074], [9.652, 3.418, 10.201], [0.192, 2.669, 14.248], [3.158, 7.917, 13.093], [0.569, 9.958, 11.441], [1.35, 8.897, 10.552], [8.571, 9.499, 9.028], [10.389, 3.931, 8.876], [4.732, 7.361, 10.76], [8.338, 1.49, 9.457], [6.908, 3.295, 10.698], [1.239, 7.305, 10.903], [0.943, 0.491, 16.387], [9.216, 4.729, 6.233], [3.746, 9.859, 6.7], [6.428, 7.874, 8.56], [5.076, 3.48, 6.071], [2.205, 9.547, 6.159], [0.645, 10.102, 6.003], [0.906, 2.618, 6.334], [0.977, 9.071, 8.971], [0.717, 1.18, 5.532], [4.47, 4.09, 10.299], [3.995, 2.358, 6.6], [5.842, 6.102, 6.639], [2.51, 2.918, 6.208], [4.596, 0.791, 8.983], [4.637, 0.984, 10.611], [0.59, 2.769, 7.954], [10.373, 3.712, 5.657], [2.934, 9.194, 10.762], [10.183, 8.895, 5.308], [7.857, 5.923, 13.009], [5.739, 1.116, 13.166], [8.499, 3.582, 16.971], [9.859, 4.696, 21.87], [6.552, 1.555, 17.959], [6.66, 3.207, 16.407], [2.857, 0.286, 18.006], [1.11, 0.561, 22.163], [6.359, 8.47, 23.259], [2.855, 3.223, 23.262], [6.359, 9.944, 21.87], [4.741, 0.705, 19.933], [9.876, 2.48, 19.695], [6.358, 1.971, 21.677], [1.259, 8.2, 18.385], [9.973, 6.181, 17.809], [4.607, 1.926, 23.635], [1.108, 1.932, 23.635], [4.318, 5.752, 19.841], [6.443, 2.602, 19.694], [9.858, 3.225, 23.262], [2.86, 9.946, 21.876], [10.05, 7.275, 19.527], [6.355, 3.222, 23.261], [8.872, 7.925, 14.973], [1.109, 7.18, 23.635], [9.862, 8.474, 23.264], [8.05, 10.432, 18.395], [2.859, 1.974, 21.676], [4.067, 8.567, 19.145], [4.608, 0.56, 22.161], [4.606, 5.808, 22.155], [4.125, 4.481, 18.127], [6.362, 7.22, 21.673], [6.201, 4.293, 18.133], [8.104, 1.927, 23.633], [2.821, 1.084, 15.972], [4.702, 4.179, 15.974], [0.772, 10.152, 18.238], [8.109, 7.177, 23.628], [1.108, 5.813, 22.159], [2.788, 1.984, 19.479], [1.104, 4.374, 23.688], [1.129, 0.634, 19.972], [1.183, 3.204, 19.527], [6.552, 9.182, 17.819], [4.607, 4.368, 23.683], [8.169, 5.336, 18.078], [1.112, 6.176, 20.115], [9.864, 1.976, 21.678], [2.859, 8.472, 23.262], [2.821, 8.205, 15.792], [7.231, 4.394, 14.897], [9.503, 9.21, 19.087], [8.027, 1.06, 20.099], [8.107, 4.369, 23.684], [3.009, 2.542, 14.717], [9.861, 9.946, 21.875], [7.488, 6.621, 16.557], [9.731, 1.256, 18.108], [6.358, 4.693, 21.87], [2.878, 7.048, 19.474], [7.117, 1.663, 15.115], [4.61, 7.175, 23.628], [2.857, 7.223, 21.675], [9.869, 7.226, 21.676], [3.116, 2.749, 17.572], [8.107, 5.808, 22.157], [2.476, 10.361, 14.197], [2.855, 4.696, 21.873], [8.108, 0.558, 22.162], [4.611, 9.616, 23.687], [8.107, 9.618, 23.687], [1.111, 9.622, 23.692], [4.781, 10.074, 18.309], [7.502, 8.563, 16.126], [9.538, 1.412, 15.652], [0.973, 1.064, 12.793], [2.332, 5.012, 14.834], [2.239, 2.4, 11.784], [0.684, 4.413, 13.939], [3.484, 3.575, 11.697], [8.291, 6.29, 19.834], [10.164, 5.514, 15.007], [4.46, 3.196, 19.716], [2.766, 5.895, 17.744], [8.37, 5.99, 14.874], [8.648, 10.051, 16.551], [8.244, 3.647, 19.62], [6.531, 9.456, 14.794], [8.526, 2.272, 12.24], [4.468, 4.092, 13.253], [1.266, 6.643, 16.28], [4.821, 0.583, 15.896], [6.887, 3.499, 13.042]]}, "structure_after_r2SCAN": {"cell_angstrom": [10.5, 10.5, 29.0], "elements": "Si Si Si O O Si O Si O O O O O Si O Si O Si O O O Si O O Si O O O O O Si Si Si O Si Si O Si O O O O Si O Si O O O O O Si Si O O O Si Si O O O Si O O Si O O O O O O O O O O Hf O Hf Hf Hf O O Hf O O O O O O Hf Hf O Hf Hf O O Hf Hf O O Hf Hf Hf O O O Hf O Hf O Hf Hf O O O O O Hf O O Hf O O O O O O O O O O Hf O O O O O Hf O O Hf O O O Hf Ga Y Y O O Ga Ga O O O O Ga O O O O O Y O Y", "tags": "01111111100001010101110111110010001100111110011111000000000100001001011121112222112112211221212212122121211122121112112211112121121122212122222111111111111111111111", "positions_angstrom": [[6.223, 4.49, 6.677], [5.849, 4.246, 9.687], [8.305, 2.609, 10.67], [1.607, 4.964, 12.083], [9.571, 8.246, 12.418], [0.788, 5.796, 10.897], [0.989, 4.957, 9.515], [10.042, 8.832, 13.841], [9.708, 5.942, 11.223], [4.187, 0.811, 6.026], [7.568, 8.087, 6.128], [6.368, 3.982, 8.205], [7.666, 4.291, 5.929], [3.82, 4.071, 14.588], [9.73, 7.758, 7.609], [5.633, 0.31, 11.768], [4.166, 2.169, 8.22], [6.202, 0.426, 14.702], [9.373, 4.705, 7.863], [10.025, 10.431, 13.895], [5.08, 9.416, 12.294], [4.085, 8.333, 11.679], [4.89, 8.663, 6.481], [1.033, 8.264, 14.246], [8.693, 7.045, 11.863], [6.681, 5.583, 10.114], [7.665, 7.743, 10.843], [7.008, 10.472, 10.985], [3.679, 10.112, 8.32], [10.27, 10.38, 7.337], [7.486, 0.139, 9.434], [9.988, 9.17, 8.35], [6.169, 7.696, 6.937], [6.127, 0.39, 8.502], [6.401, 7.171, 10.037], [2.64, 8.706, 14.253], [9.416, 6.224, 5.58], [9.2, 7.764, 6.074], [9.547, 3.499, 10.164], [0.444, 2.666, 14.084], [3.266, 7.851, 12.986], [0.914, 9.902, 11.482], [1.543, 8.855, 10.481], [8.571, 9.499, 9.028], [10.389, 3.931, 8.876], [5.011, 7.279, 10.866], [8.39, 1.468, 9.526], [6.691, 3.14, 10.555], [1.388, 7.259, 10.798], [1.17, 0.546, 16.209], [9.216, 4.729, 6.233], [3.746, 9.859, 6.7], [6.428, 7.874, 8.56], [5.076, 3.48, 6.071], [2.205, 9.547, 6.159], [0.645, 10.102, 6.003], [0.906, 2.618, 6.334], [0.977, 9.071, 8.971], [0.717, 1.18, 5.532], [4.341, 4.349, 10.198], [3.995, 2.358, 6.6], [5.842, 6.102, 6.639], [2.51, 2.918, 6.208], [4.596, 0.791, 8.983], [4.661, 0.956, 10.606], [0.59, 2.769, 7.954], [10.373, 3.712, 5.657], [3.158, 9.011, 10.561], [10.183, 8.895, 5.308], [7.851, 6.179, 12.975], [5.799, 1.09, 13.205], [8.731, 3.6, 16.781], [10.115, 4.754, 21.682], [6.785, 1.564, 17.824], [6.903, 3.202, 16.204], [3.054, 0.331, 17.867], [1.366, 0.619, 21.975], [6.615, 8.528, 23.072], [3.111, 3.281, 23.074], [6.615, 10.001, 21.683], [4.99, 0.756, 19.746], [10.116, 2.491, 19.509], [6.615, 2.029, 21.49], [1.468, 8.226, 18.182], [10.182, 6.191, 17.634], [4.863, 1.984, 23.447], [1.365, 1.989, 23.448], [4.581, 5.815, 19.64], [6.665, 2.638, 19.515], [10.115, 3.283, 23.075], [3.116, 10.004, 21.689], [10.289, 7.308, 19.347], [6.612, 3.28, 23.074], [9.091, 7.953, 14.856], [1.365, 7.237, 23.448], [10.118, 8.532, 23.076], [8.288, 10.459, 18.243], [3.115, 2.031, 21.489], [4.291, 8.643, 18.956], [4.865, 0.617, 21.974], [4.863, 5.866, 21.968], [4.374, 4.529, 17.948], [6.618, 7.278, 21.485], [6.441, 4.3, 17.946], [8.361, 1.985, 23.446], [3.044, 1.147, 15.867], [4.933, 4.208, 15.788], [0.973, 10.188, 18.049], [8.366, 7.234, 23.441], [1.364, 5.871, 21.972], [3.01, 2.026, 19.295], [1.361, 4.431, 23.501], [1.337, 0.681, 19.787], [1.412, 3.24, 19.327], [6.79, 9.206, 17.677], [4.863, 4.426, 23.496], [8.39, 5.322, 17.95], [1.366, 6.236, 19.928], [10.121, 2.034, 21.491], [3.116, 8.53, 23.074], [3.074, 8.145, 15.676], [7.458, 4.412, 14.723], [9.738, 9.244, 18.968], [8.291, 1.1, 19.927], [8.363, 4.427, 23.497], [3.275, 2.546, 14.531], [10.117, 10.004, 21.688], [7.692, 6.628, 16.43], [9.946, 1.279, 17.914], [6.614, 4.751, 21.682], [3.136, 7.1, 19.277], [7.345, 1.521, 15.162], [4.866, 7.232, 23.441], [3.114, 7.281, 21.488], [10.126, 7.283, 21.488], [3.339, 2.789, 17.381], [8.364, 5.866, 21.97], [2.776, 10.335, 14.119], [3.112, 4.754, 21.686], [8.365, 0.616, 21.975], [4.867, 9.674, 23.499], [8.364, 9.676, 23.5], [1.367, 9.68, 23.504], [5.012, 10.144, 18.091], [7.719, 8.584, 16.01], [9.706, 1.432, 15.47], [1.365, 1.056, 12.741], [2.486, 4.994, 14.8], [2.438, 2.387, 11.599], [0.926, 4.383, 13.864], [3.251, 3.914, 11.594], [8.542, 6.304, 19.683], [10.361, 5.574, 14.731], [4.678, 3.245, 19.525], [3.003, 5.928, 17.577], [8.564, 6.028, 14.802], [8.957, 10.004, 16.435], [8.492, 3.669, 19.431], [6.707, 9.417, 14.697], [8.347, 2.628, 12.27], [4.498, 4.312, 13.088], [1.462, 6.666, 16.17], [5.01, 0.509, 15.894], [6.832, 4.214, 12.71]]}, "run_times": ["melt and quench of 2 cells with the learned potential PET-MAD, 64 runs (164 atoms): 1,965 to 5,488 s each on 4 vCPUs (AMD EPYC, Intel Xeon).", "r²SCAN relaxation, 127 runs (164 atoms): 103 to 983 s each on 16 vCPUs (AMD EPYC, Intel Xeon).", "HSE06 single point, 4 runs (164 atoms): 441 to 606 s each on 16 vCPUs (AMD EPYC)."]}